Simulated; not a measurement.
{"formula": "NaNO2", "space_group": "Imm2", "property": "the elastic constants, and the bulk, shear and Young's moduli", "method": {"name": "small strains, starting from the crystal as relaxed in vdW-DF-cx", "program": "VASP 6.6.1", "run_in": "vdW-DF-cx", "as_run": ["VASP strained the relaxed crystal, in vdW-DF-cx."], "by_quantity": ["bulk modulus: vdW-DF-cx, Hill's mean"], "in_general": "The cell is strained slightly along each independent direction, its atoms are relaxed, and the elastic constants are read from the stresses, in the ground state's own method and magnetic order. The moduli are Hill's means for a dense polycrystal at 0 K. They say how a perfect crystal gives at first, and nothing of when it yields or breaks. Our DFT code, VASP or ABINIT gives the forces and stresses, and our own scripts fit the constants to them. Outside our DFT code they also relax the atoms, and they correct VASP's stress for its cutoff."}, "notes": ["VASP strained the relaxed crystal, in vdW-DF-cx."], "caution": "Some of these results are doubtful; see the notes after them.", "values": {"bulk_modulus_in_GPa": 24, "shear_modulus_in_GPa": 11, "Young's_modulus_in_GPa": 29}, "structure": {"cell": {"a": 3.58, "b": 5.467, "c": 5.594}, "sites": [["Na", "2a", 0, 0, 0], ["N", "2a", 0, 0, 0.4635], ["O", "4d", 0, 0.1947, 0.5864]], "relaxed_in": "vdW-DF-cx", "starting_structure": "a measured one from the Crystallography Open Database"}, "notes_on_the_results": {"notes": ["Elastic constants in GPa (atoms relaxed under strains of about 1%, x along a and y in the plane of a and b): C₁₁ = 29.9, C₁₂ = 17.8, C₁₃ = 8.9, C₂₂ = 64.3, C₂₃ = 11.7, C₃₃ = 60.4, C₄₄ = 12.9, C₅₅ = 4.8, C₆₆ = 8.7.", "A polycrystal, by Hill's mean: bulk modulus 24.2 GPa, shear modulus 11.3 GPa, Young's modulus 29.3 GPa, Poisson's ratio 0.30. The crystal is so anisotropic that the mean is only a rough guide, since Reuss's and Voigt's bounds put the shear modulus between 9.5 and 13.0 GPa."]}, "run_times": {"this_calculation": ["The learned potential PET-OMat, finite-difference Hessian to precondition DFT's relaxation, 7 runs (4 atoms): 9 to 11 s each on 4 vCPUs, summing to 68 s.", "VASP, vdW-DF-cx relaxation in a fixed cell for the elastic constants, 7 runs (4 atoms, 320 k-points): from 11 s (1 step) to 97 s (5 steps) on 16 vCPUs, summing to 6.3 min.", "Together these used 1.7 vCPU-hours."]}}